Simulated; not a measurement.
{"formula": "LaMgRhSn2", "space_group": "P4/nmm", "property": "electric field gradients and quadrupole couplings", "method": {"name": "r²SCAN", "program": "dft", "known_error": "In our tests on 74 crystals, 83 quadrupole couplings of various elements lay typically 10% from the measured ones, and within 25% four times in five, though small ones can be far off."}, "notes": ["The gradients are for atoms at rest. Vzz is the tensor's principal value of largest size. A coupling is the size of eQVzz/h, for the isotope's tabulated quadrupole moment Q (Stone, IAEA, INDC(NDS)-0833, 2021). A site's number counts its element's sites in the structure's order.", "Spin–orbit coupling is left out, which can move the gradients at and beside Sn. In our tests it moved some heavy elements' by next to nothing, and Bi's in Bi₂Se₃ by over half."], "caution": "Some of these results are doubtful; see the notes after them.", "values": {"sites": {"La": {"Vzz_1e21_V_per_m2": 8.47, "asymmetry": 0.0, "Vzz_axis": "along c", "isotope": "139La", "quadrupole_coupling_size_MHz": 42.2, "highest_NQR_line_MHz": 9.04}, "Mg": {"Vzz_1e21_V_per_m2": -0.65, "asymmetry": 0.0, "isotope": "25Mg", "quadrupole_coupling_size_MHz": 3.15, "highest_NQR_line_MHz": 0.945}, "Rh": {"Vzz_1e21_V_per_m2": -2.55, "asymmetry": 0.0}, "Sn1": {"Vzz_1e21_V_per_m2": -8.96, "asymmetry": 0.0}, "Sn2": {"Vzz_1e21_V_per_m2": -1.28, "asymmetry": 0.0}}}, "structure": {"origin_choice": 2, "cell": {"a": 4.575, "c": 11.58}, "sites": [["La", "2c", 0.25, 0.25, 0.275], ["Mg", "2a", 0.75, 0.25, 0], ["Rh", "2c", 0.25, 0.25, 0.6164], ["Sn", "2b", 0.75, 0.25, 0.5], ["Sn", "2c", 0.25, 0.25, 0.8407]], "relaxed_in": "r²SCAN", "starting_structure": "a guess, made by putting other elements into another crystal's structure, and relaxing or resizing it with learned potentials"}, "ground_state": {"method": "r²SCAN", "program": "dft", "energy_above_hull_meV_per_atom": 0, "magnetic_order": "none"}, "notes_on_the_results": {"notes": ["At Mg, Rh, Sn1 and Sn2, a coarser mesh of k-points may change the gradient by up to a quarter, or by 0.04 × 10²¹ V/m² where it is small."]}, "run_times": {"this_property": ["r²SCAN single point with electric field gradients, 2 runs (10 atoms): 10 s (768 k-points) and 17 s (1,620 k-points) on 16 vCPUs (AMD EPYC)."]}}